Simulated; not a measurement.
{"formula": "OsSbAs", "space_group": "Pmn2_1", "property": "effective masses", "method": {"name": "r²SCAN without spin–orbit coupling or phonons, as the bare bands' conductivity masses, averaged over each edge's carriers at 300 K", "program": "The DFT code and BoltzTraP2 26.3.1", "known_error": "We have no test on the edges of a gap that may lie between d levels, whose masses depend strongly on the functional."}, "notes": ["A carrier's mass is the harmonic mean over directions.", "The distance to the next band is the least at one k-point, among the states within 0.1 eV of the edge.", "Spin–orbit coupling on its heavy atoms can change the masses markedly.", "Coordinates of k are in the reciprocal axes of the conventional cell.", "The remaining notes are on the crystal's structure and ground state.", "With spin–orbit coupling a gap in r²SCAN is usually too narrow, so it needn't be nearer the real one than the gap without."], "caution": "The crystal's structure or ground state is in some doubt; see the notes after the results.", "structure": {"cell": {"a": 3.147, "b": 5.694, "c": 6.468}, "sites": [["Os", "2a", 0, 0.2289, 0], ["Sb", "2a", 0, 0.4205, 0.369], ["As", "2a", 0, 0.0664, 0.6434]], "relaxed_in": "r²SCAN", "starting_structure": "a calculated one from the Alexandria database"}, "values": {"electron_mass_mₑ": 0.75, "electron_masses_by_direction_mₑ": {"along b": 0.52, "along a": 0.67, "along c": 1.7}, "electron_density_of_states_mass_mₑ": 1.4, "effective_density_of_conduction_states_at_300_K_per_cm3": 4.1e+19, "conduction_bottom_at": "near k = (0.23, 0, 0)", "distance_to_the_next_conduction_band_eV": 0.45, "hole_mass_mₑ": 1.0, "hole_masses_by_direction_mₑ": {"along c": 0.94, "along a": 1.0, "along b": 1.1}, "hole_density_of_states_mass_mₑ": 4.3, "effective_density_of_valence_states_at_300_K_per_cm3": 2.2e+20, "valence_top_at": "near k = (0.12, 0.4, 0)", "distance_to_the_next_valence_band_eV": 0.0}, "ground_state": {"method": "r²SCAN", "program": "dft", "energy_above_hull_meV_per_atom": 22, "magnetic_order": "none"}, "notes_on_the_results": {"notes": ["The remaining notes are on the crystal's structure and ground state.", "Without spin–orbit coupling, a narrow gap in r²SCAN of a compound of Sb, Te, Hg or Tl can be too wide as well as too narrow."]}, "run_times": {"this_property": ["r²SCAN single point with band energies, 5 runs (6 atoms, 200 k-points): from 7 s (bands at 1 k-point) to 21 s (bands at 294 k-points) on 4 vCPUs (AMD EPYC), summing to 69 s.", "r²SCAN single point with band energies, 2 runs (6 atoms, 200 k-points, bands at 320 k-points): 5 to 8 s each on 16 vCPUs (AMD EPYC).", "BoltzTraP2, band interpolation and Boltzmann transport (6 atoms, 5 bands, 673 irreducible k-points): 35 s on 4 vCPUs (Intel Xeon).", "Together these used 10 vCPU-minutes."]}}